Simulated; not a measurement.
{"formula": "MnTi2S4", "space_group": "R3m", "property": "electric field gradients and quadrupole couplings", "method": {"name": "r²SCAN", "program": "dft", "known_error": "In our tests on 74 crystals, none a known magnet or with a U, 83 quadrupole couplings lay typically 10% from the measured ones, but small ones can be far off, and in four salts with nearly degenerate d orbitals Fe's Mössbauer splittings were mostly 1.6 to 3 times too large."}, "notes": ["The gradients are for atoms at rest. Vzz is the tensor's principal value of largest size. A coupling is the size of eQVzz/h, for the isotope's tabulated quadrupole moment Q (Stone, IAEA, INDC(NDS)-0833, 2021). A site's number counts its element's sites in the structure's order.", "The gradients are those of the magnetic state, whose order, uneven filling of the orbitals or slight distortion can give a site a gradient or an asymmetry that the structure's symmetry forbids. Where it makes a site's atoms differ, the largest is given. An NQR line leaves out the hyperfine field of that order, which would split it.", "The remaining notes are on the crystal's structure and ground state.", "Without a U, r²SCAN can turn an insulating sulfide or selenide with moments into a metal, as r²SCAN did GaV₄S₈ in our tests, though most such metals had no gap in HSE06 either.", "r²SCAN can give a metal moments that are too large, or that the real one lacks, and can choose the wrong order."], "caution": "The crystal's structure or ground state is in some doubt; see the notes after the results.", "structure": {"cell": {"a": 7.268, "c": 17.631}, "sites": [["Mn", "3a", 0, 0, 0], ["Mn", "3a", 0, 0, 0.2464], ["Ti", "3a", 0, 0, 0.6076], ["Ti", "9b", 0.1672, 0.8328, 0.4542], ["S", "3a", 0, 0, 0.3791], ["S", "3a", 0, 0, 0.8642], ["S", "9b", 0.1524, 0.8476, 0.7032], ["S", "9b", 0.1734, 0.8266, 0.1987]], "relaxed_in": "r²SCAN", "starting_structure": "a calculated one from the Alexandria database"}, "values": {"sites": {"Mn1": {"Vzz_1e21_V_per_m2": 2.26, "asymmetry": 0.0, "Vzz_axis": "along c (towards a neighbouring S)", "isotope": "55Mn", "quadrupole_coupling_size_MHz": 18.0, "highest_NQR_line_MHz": 5.41}, "Mn2": {"Vzz_1e21_V_per_m2": -0.32, "asymmetry": 0.0, "Vzz_axis": "along c (towards a neighbouring S)", "isotope": "55Mn", "quadrupole_coupling_size_MHz": 2.53, "highest_NQR_line_MHz": 0.758}, "Ti1": {"Vzz_1e21_V_per_m2": 0.78, "asymmetry": 0.0, "isotope": "49Ti", "quadrupole_coupling_size_MHz": 4.69, "highest_NQR_line_MHz": 1.0}, "Ti2": {"Vzz_1e21_V_per_m2": 3.48, "asymmetry": 0.12, "isotope": "49Ti", "quadrupole_coupling_size_MHz": 20.8, "highest_NQR_line_MHz": 4.45}, "S1": {"Vzz_1e21_V_per_m2": 1.03, "asymmetry": 0.0, "isotope": "33S", "quadrupole_coupling_size_MHz": 1.72, "highest_NQR_line_MHz": 0.861}, "S2": {"Vzz_1e21_V_per_m2": 0.92, "asymmetry": 0.0, "isotope": "33S", "quadrupole_coupling_size_MHz": 1.54, "highest_NQR_line_MHz": 0.77}, "S3": {"Vzz_1e21_V_per_m2": 0.99, "asymmetry": 0.36, "isotope": "33S", "quadrupole_coupling_size_MHz": 1.67, "highest_NQR_line_MHz": 0.852}, "S4": {"Vzz_1e21_V_per_m2": 0.97, "asymmetry": 0.68, "isotope": "33S", "quadrupole_coupling_size_MHz": 1.63, "highest_NQR_line_MHz": 0.875}}}, "ground_state": {"method": "r²SCAN", "program": "dft", "energy_above_hull_meV_per_atom": 39, "magnetic_order": "antiferromagnetic", "kind_of_order_is_decided_in_this_method": false}, "notes_on_the_results": {"notes": ["By Löwdin's projections, Mn1's d orbitals hold 5.36 electrons, and dxy + dx²−y² − (dxz + dyz)/2 − dz² is +0.03, with z along the axis of Vzz; Mn2's d orbitals hold 5.40 electrons, and dxy + dx²−y² − (dxz + dyz)/2 − dz² is +0.02, with z along the axis of Vzz. These counts move charge from anions to cations, so they compare only between sites with like neighbours, and to about 0.03 electron. A positive imbalance makes Vzz more positive, but uneven p orbitals, which aren't counted, often outweigh it.", "At Ti1, Ti2, S1, S2, S3 and S4, a coarser mesh of k-points may change the gradient by up to a quarter, or by 0.04 × 10²¹ V/m² where it is small.", "The remaining notes are on the crystal's structure and ground state.", "The crystal's relaxation began in space group Fd-3m with 14 atoms in the primitive cell, and didn't keep that symmetry.", "Another structure of this formula, one built by analogy in space group C2/m, lies 34 meV per atom below the crystal.", "The magnetic order is undecided, since the lowest states are too close to rank with confidence.", "Against the structure on which the magnetic orders were first compared, the lowest one's relaxation strains the crystal by up to 1.0% and shifts atoms by up to 0.20 Å."]}, "run_times": {"this_property": ["r²SCAN single point with electric field gradients, 2 runs (28 atoms, spin-polarised): 30 s (108 k-points) and 41 s (196 k-points) on 16 vCPUs (AMD EPYC).", "r²SCAN single point (28 atoms, 256 k-points, spin-polarised): 2.2 min on 16 vCPUs (Intel Xeon).", "Together these used 54 vCPU-minutes."]}}